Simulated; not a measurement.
{"formula": "Ni4Cu5", "space_group": "I4/mmm", "property": "optical response and colour of a metal", "method": {"name": "r²SCAN", "program": "dft", "known_error": "In our tests on 21 metals, its reflectance near 633 nm missed the measured one by 4 percentage points in the median, but by 19 to 28 in copper, TiN and AuAl₂, and in an earlier test by 38 in VN."}, "notes": ["The spectrum is that of independent particles, without local fields or spin–orbit coupling. The free electrons' damping isn't calculated, but taken as 0.1 eV. The transitions between bands are smeared by 0.1 eV, and their lifetimes, which would smooth peaks and dips, are left out.", "A reflectance is a flat surface's at normal incidence, and the colour is that of its mirror reflection in daylight. They and ε are means over polarisations. The film is free-standing and has that mean ε, and the sunlight is AM1.5G. The sphere is far smaller than the wavelength, and a value for a range is a mean over photon energy.", "r²SCAN puts the filled d bands of Cu too high, so any transitions from them begin too low, in a true metal by some tenths of an eV. These are the figures of the magnetic order that is given, and can change much with that order. The plasma energy and colour can be far off if the moments are false.", "The lowest plasmon is taken as the first energy at which ε₁ rises through zero with an ε₂ under 2, or under 5 if that zero is sharp."], "caution": "The crystal's structure or ground state is in some doubt; see the notes after the results.", "structure": {"cell": {"a": 7.468, "c": 3.533}, "sites": [["Ni", "8h", 0.3335, 0.3335, 0], ["Cu", "2a", 0, 0, 0], ["Cu", "8i", 0.3317, 0, 0]], "relaxed_in": "r²SCAN", "starting_structure": "a calculated one from the Alexandria database"}, "values": {"unscreened_plasma_energy_of_free_electrons_eV": 5.89, "least_unscreened_plasma_energy_over_polarisations_eV": 5.84, "polarisation_of_plasmon_and_onset": "none, as they are those of the mean ε", "lowest_plasmon_eV": null, "interband_onset_eV": null, "reflectance_percent": {"450 nm": 58, "550 nm": 60, "633 nm": 64, "650 nm": 66}, "permittivity_at_633_nm": {"ε1": -9.7, "ε2": 17}, "interband_ε2": {"0.5 eV": 53, "0.75 eV": 30, "1 eV": 30, "1.25 eV": 32, "1.5 eV": 24, "2 eV": 16, "3 eV": 11, "5 eV": 4.7}, "plasmonic_quality_−ε1/ε2_at_633_nm": 0.58, "colour_CIELAB": {"L*": 82, "a*": 2, "b*": 2, "C*": 3}, "sunlight_absorbed_by_an_opaque_piece_percent": 31, "daylight_through_a_10_nm_film_percent": 26, "width_of_hyperbolic_range_eV": 0.0, "absorption_of_a_small_sphere_in_water_um2_per_um3": {"400 to 700 nm": 18, "700 to 1350 nm": 4.2}, "mean_interband_ε2_from_800_to_2500_nm": 31}, "ground_state": {"method": "r²SCAN", "program": "dft", "energy_above_hull_meV_per_atom": 55, "magnetic_order": "ferromagnetic"}, "notes_on_the_results": {"notes": ["The free electrons' plasma energy is 5.89 eV (5.8 across c and 6.0 along c). The mean ε₁ first rises through zero at 4.84 eV, but with an ε₂ of 4.1 that is too damped to count as a plasmon. With such a loss a zero counts only if its width is under a fifth of its energy, and this one's width is 0.98 eV. The mean ε has no plasmon up to 24 eV. By axis, the lowest plasmons are: 4.84 eV across c and none under 8 eV (a zero at 4.82 eV is too damped) along c.", "Up to 8 eV, the mean ε₂ of the transitions between bands has a local peak of 8.2 at 5.4 eV. It is already over 1 at 0.3 eV, the lowest energy that is looked at, so no onset is given.", "Between 0.5 and 5 eV, a small sphere of it in water absorbs with its most prominent peak at 4.55 eV, where its cross-section for each volume is 90 μm² per μm³ and ε is −1.7 + 4.6i for the polarisation that absorbs most. The sphere's plasmon needs ε₁ near −3.5 and a small ε₂.", "The remaining notes are on the crystal's structure and ground state.", "Another structure of this formula, one from Alexandria in space group I4/mmm too but with its atoms arranged differently, lies 11 meV per atom below the crystal.", "DFT often gives a metal weak moments that the real one lacks, so this one's may not be real."]}, "run_times": {"this_property": ["r²SCAN single point with independent-particle optics (9 atoms, 1,296 k-points, 324-point k-mesh for the optics, 139 bands, k·p interpolation between the k-points, spin-polarised): 29 s on 16 vCPUs (AMD EPYC)."]}}